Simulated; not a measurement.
{"formula": "AgTaTe4", "space_group": "P-1", "property": "relaxed structure and formation energy", "method": {"name": "r²SCAN+rVV10", "program": "dft"}, "notes": ["The values with spin–orbit coupling rest on a further run, with no atom moved. All the others leave it out.", "The hull is built from a list of measured and predicted phases of these elements, in the same method. Most of those were relaxed by a learned potential and then loosely by DFT, which in a few left the potential's cell as it was.", "In our tests the cohesive energies of 22 transition metals missed by 0.4 eV per atom on average, and a compound carries its elements' errors in proportion.", "The states at the Fermi level are averaged over about 0.1 eV.", "A label such as Te1 counts that element's sites, in the structure's order.", "The formation energy is relative to fcc Ag, bcc Ta and trigonal Te.", "Our list of phases has no other structure of this formula, so none was compared.", "r²SCAN+rVV10 puts Cu's and Ag's filled d levels too high, so such a compound's gap is typically 0.6 to 1.1 eV too narrow, and can close."], "structure": {"cell": {"a": 6.616, "b": 6.635, "c": 7.874, "alpha": 107.45, "beta": 104.59, "gamma": 90.51}, "sites": [["Ag", "2i", 0.2113, 0.3824, 0.0413], ["Ta", "2i", 0.2491, 0.0031, 0.4985], ["Te", "2i", 0.0418, 0.3799, 0.6422], ["Te", "2i", 0.0917, 0.9775, 0.7991], ["Te", "2i", 0.4032, 0.7937, 0.1861], ["Te", "2i", 0.4622, 0.283, 0.368]], "relaxed_in": "r²SCAN+rVV10", "before_relaxation": {"source": "a calculated one from the Alexandria database", "space_group": "P-1", "cell": {"a": 6.657, "b": 6.696, "c": 8.108, "alpha": 106.99, "beta": 105.8, "gamma": 90.81}, "sites": [["Ag", "2i", 0.2296, 0.3742, 0.0386], ["Ta", "2i", 0.2486, 0.0026, 0.4998], ["Te", "2i", 0.0465, 0.3766, 0.6387], ["Te", "2i", 0.0979, 0.9758, 0.7953], ["Te", "2i", 0.3934, 0.795, 0.1932], ["Te", "2i", 0.4591, 0.2821, 0.3712]]}}, "values": {"formation_energy_eV_per_atom": -0.219, "energy_above_hull_meV_per_atom": 40, "cohesive_energy_eV_per_atom": 3.81, "band_gap_eV": 0.0, "states_at_fermi_level_per_eV_per_atom": 0.2, "unenhanced_sommerfeld_coefficient_mJ_per_K2_per_mol_of_atoms": 0.47, "density_g_per_cm3": 8.35, "volume_Å3_per_atom": 26.48, "magnetic_order": "none", "formation_energy_with_spin_orbit_eV_per_atom": -0.214, "band_gap_with_spin_orbit_eV": 0.0, "states_at_fermi_level_with_spin_orbit_per_eV_per_atom": 0.18, "dimensions_of_bonding": 3, "is_polar": false, "nearest_neighbours_Å": {"Ag–Te": 2.76, "Ta–Te": 2.85}, "neighbours": {"Ag": "6 Te at 2.76 to 3.49 Å and 1 Ag at 3.23 Å [1 more Te at 3.78 Å]", "Ta": "8 Te at 2.85 to 2.93 Å and 2 Ta at 3.30 and 3.32 Å [TaTe₈ square antiprism]", "Te1": "2 Ta at 2.92 and 2.93 Å, 2 Ag at 3.05 and 3.36 Å and 3 Te (1 at 3.07, 1 at 3.25 and 1 at 3.46 Å)", "Te2": "1 Ag at 2.76 Å, 2 Ta at 2.85 and 2.86 Å and 2 Te at 3.25 and 3.46 Å", "Te3": "2 Ag at 2.77 and 3.49 Å, 2 Ta at 2.87 and 2.89 Å and 1 Te at 3.11 Å", "Te4": "2 Ta at 2.88 and 2.93 Å, 1 Ag at 2.95 Å and 2 Te at 2.95 and 3.11 Å"}, "lowest_mixture_of_other_formulas": [{"formula": "TaTe4", "space_group": "P4/ncc", "share_of_atoms": 0.625, "formation_energy_eV_per_atom": -0.297, "structure_is_from": "the Materials Project"}, {"formula": "Ag2Te", "space_group": "P2_1/c", "share_of_atoms": 0.25, "formation_energy_eV_per_atom": -0.081, "structure_is_from": "the Materials Project"}, {"formula": "TaTe2", "space_group": "C2/m", "share_of_atoms": 0.125, "formation_energy_eV_per_atom": -0.428, "structure_is_from": "the Materials Project"}], "energy_above_that_mixture_meV_per_atom": 40}, "notes_on_the_results": {"notes": ["DFT reaches this structure both by itself and after a learned potential has taken the relaxation's first steps. No distortion of lower symmetry was looked for, except any that an order of spins or orbitals brings, so the crystal may be unstable against one.", "Through its 6 Te, Ag shares a face with 1 Ta, edges with 2 Ag and 2 Ta, and corners with 5 Ta. Through its 8 Te, Ta shares faces with 1 Ag and 2 Ta, edges with 2 Ag, and corners with 5 Ag.", "No lower state came from starting with parallel spins.", "It has no gap, as the valence and conduction bands overlap, by at least 0.33 eV.", "With spin–orbit coupling it has no gap, as the valence and conduction bands overlap by at least 0.22 eV. Without it there is none, as they overlap by at least 0.33 eV. The two overlaps come from different k-points, so a change in them needn't all be the coupling's."], "on_the_method": {"known_error": "On compounds with a large volume per atom in our tests, it missed measured formation enthalpies by 0.06 eV per atom and volumes by 1.7% on average. Its competing phases and elements may have used any of our builds. Put on one zero, their energies agreed within 0.13 meV per atom in nine of ten, but about one magnetic run in fifty ended in another state."}}, "run_times": {"relaxation_and_ground_state": ["The learned potential PET-MAD, first guess at the structure, which DFT may not use (12 atoms): 17 s on 4 vCPUs (AMD EPYC).", "r²SCAN+rVV10 single point, 6 runs (12 atoms): from 5 s (36 k-points, spin-polarised) to 25 s (120 k-points, spin-polarised, light settings) on 16 vCPUs, summing to 71 s.", "r²SCAN+rVV10 relaxation, 2 runs (12 atoms): 11 s (48 k-points, 6 steps) and 23 s (128 k-points, 9 steps) on 16 vCPUs (AMD EPYC).", "r²SCAN+rVV10 single point with band energies, 3 runs (12 atoms, 150 k-points): from 8 s (bands at 30 k-points) to 54 s (bands at 384 k-points) on 16 vCPUs, summing to 70 s.", "r²SCAN+rVV10 single point with density of states (12 atoms, 75 k-points, 600-point k-mesh for the density of states): 29 s on 16 vCPUs (Intel Xeon).", "r²SCAN+rVV10+SOC single point with density of states (12 atoms, 75 k-points, 600-point k-mesh for the density of states): 54 s on 16 vCPUs (AMD EPYC).", "r²SCAN+rVV10+SOC single point with band energies (12 atoms, 75 k-points, bands at 16 k-points): 20 s on 16 vCPUs (AMD EPYC).", "Together these used 75 vCPU-minutes."]}}